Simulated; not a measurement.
{"formula": "Sr5Nb4O15", "space_group": "P-3m1", "property": "lattice thermal conductivity", "of": {"temperature_K": 300}, "method": {"name": "harmonic phonons by finite displacements in r²SCAN", "program": "Our DFT code for the forces and phonopy 4.13 for the interpolation, with our own scripts for the force constants and sums", "known_error": "In our tests of r²SCAN, 11 of 136 crystals with a measured structure had an imaginary mode, and in 7 crystals whose lowest mode was at 20i to 73i cm⁻¹, VASP's lay within 9 cm⁻¹ of it."}, "notes": ["The remaining notes are on the crystal's structure and ground state.", "In a wide-gap oxide of Ti, V, Nb, Ta, Mo or W, the gap in r²SCAN is typically 0 to 15% below the measured edge of absorption, by our tests."], "caution": "Some of these results are doubtful; see the notes after them.", "structure": {"cell": {"a": 5.666, "c": 11.502}, "sites": [["Sr", "1a", 0, 0, 0], ["Sr", "2d", "1/3", "2/3", 0.2183], ["Sr", "2d", "1/3", "2/3", 0.5629], ["Nb", "2c", 0, 0, 0.321], ["Nb", "2d", "1/3", "2/3", 0.894], ["O", "3e", 0.5, 0, 0], ["O", "6i", 0.1656, 0.8344, 0.8062], ["O", "6i", 0.169, 0.831, 0.3917]], "relaxed_in": "r²SCAN", "starting_structure": "a guess, made by putting other elements into another crystal's structure, and relaxing or resizing it with learned potentials"}, "values": {"conductivity_W_per_m_K": null}, "ground_state": {"method": "r²SCAN", "program": "our DFT code", "energy_above_hull_meV_per_atom": 15, "magnetic_order": "none"}, "notes_on_the_results": {"notes": ["No conductivity was calculated, since the Boltzmann equation needs every phonon to be real.", "There are imaginary modes at 4 of the 4 wavevectors that were calculated. The lowest calculated mode is 136i cm⁻¹ at A. It has 100% of its kinetic energy on O, and moves the atoms mostly perpendicular to c. O moves furthest. So the crystal would distort at 0 K, unless zero-point motion prevents it. Heat can make such a structure stable, which harmonic phonons can't show.", "The remaining notes are on the crystal's structure and ground state.", "The crystal lies 15 meV per atom above another structure of this formula, a measured one (COD 8101224) in space group P-3c1."]}, "run_times": {"this_property": ["Our DFT code, r²SCAN single point (24 atoms, 72 k-points): 22 s on 4 vCPUs (AMD EPYC).", "Our DFT code, r²SCAN single point, 77 runs: from 13 s (24 atoms, 72 k-points) to 64 s (48 atoms, 36 k-points) on 16 vCPUs (AMD EPYC), summing to 42 min.", "Our DFT code, r²SCAN DFPT permittivity and Born charges with their ground state (24 atoms, 36 k-points, further k-points of its own for the field's response): 20 s on 16 vCPUs (AMD EPYC).", "phonopy, phonon spectrum and thermal properties from given force constants (24 atoms): 5 s on 4 vCPUs (AMD EPYC).", "phonopy, phonon density of states from given force constants (24 atoms): 3 s on 4 vCPUs (AMD EPYC).", "Together these used 11 vCPU-hours."]}}